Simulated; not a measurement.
{"formula": "FrFe(SO4)2", "space_group": "P-3", "property": "magnetic ground state among collinear orders", "method": {"name": "r²SCAN+U (U = 2.5 eV on Fe)", "program": "dft", "known_error": "On oxides and halides with a U in our tests, it told rightly whether a magnet has a net moment or is an antiferromagnet in 158 of 184, missed measured ordered moments by 0.3 μB on average, and gave an order to 10 of 11 that really have none."}, "notes": ["The moments are spins alone, and a site's is that within a sphere whose radius is about 0.4 of its atom's shortest bond.", "A label such as O2 counts that element's sites, in the structure's order.", "The values with spin–orbit coupling rest on a further run, with no atom moved and the spins started along c. All the others leave it out.", "Nearly all the compounds of Fr from which the hull is built are copies of like elements' compounds, so a missing competing phase is likelier than usual.", "In our tests on oxides, the gap in r²SCAN with a U missed measured ones by 0.5 eV on average, and was about as often too wide as too narrow.", "The nearest spins form triangles, whose three spins can't all be opposed. So a non-collinear order, which this search leaves out, may be lower."], "caution": "Some of these results are doubtful; see the notes after them.", "structure": {"cell": {"a": 4.927, "c": 9.048}, "sites": [["Fr", "1a", 0, 0, 0], ["Fe", "1b", 0, 0, 0.5], ["S", "2d", "1/3", "2/3", 0.3149], ["O", "2d", "1/3", "2/3", 0.1542], ["O", "6g", 0.0765, 0.3612, 0.37]], "relaxed_in": "r²SCAN+U (U = 2.5 eV on Fe)", "starting_structure": "a guess, made by putting other elements into another crystal's structure, with its cell estimated from like compounds, by learned potentials and a fit to DFT's volumes"}, "values": {"magnetic_order": "antiferromagnetic", "kind_of_order_is_decided_in_this_method": true, "net_moment_μB_per_formula_unit": 0.0, "site_moments_μB": {"Fe": [4.08, -4.08], "O2": [0.06, -0.06]}, "with_spin_orbit": {"sizes_of_spin_moments_μB": {"Fe": 4.07}}, "without_it_on_the_same_k_points": {"sizes_of_spin_moments_μB": {"Fe": 4.08}}, "list_of_orders": [{"order": "the ground state's order (spins opposed in 2/3 of the Fe–Fe pairs at 4.93 Å and all at 9.05 Å)", "energy_meV_per_magnetic_atom": -4.7}, {"order": "spins opposed in 2/3 of the Fe–Fe pairs at 4.93 Å and none at 9.05 Å", "energy_meV_per_magnetic_atom": -4.7}, {"order": "spins opposed in none of the Fe–Fe pairs at 4.93 Å and all at 9.05 Å", "energy_meV_per_magnetic_atom": 0.0}, {"order": "parallel spins", "energy_meV_per_magnetic_atom": 0}]}, "ground_state": {"method": "r²SCAN+U", "program": "dft", "energy_above_hull_meV_per_atom": 0}, "notes_on_the_results": {"notes": ["By their coarse meshes of k-points, the list's energies can be several meV off.", "Spins are opposed in 2/3 of the Fe–Fe pairs at 4.93 Å. The spins form alternating (011) layers, 3.9 Å apart.", "This is the lowest state found from five collinear starts. The list's distances and energies, per Fe, are from rougher runs with fewer k-points, on the structure relaxed from parallel spins. With the full k-points, and relaxed only where that promised a gain, this state lies 4.7 meV per Fe below parallel spins. Relaxing this order promised next to no gain, so its structure is the one to which the parallel start relaxed. The list leaves out the state without moments, which lies at +3054."]}}